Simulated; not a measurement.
{"formula": "SrMgH4", "space_group": "Cmc2_1", "property": "lattice thermal conductivity", "of": {"temperature_K": 600}, "method": {"name": "the phonons' Boltzmann equation with three-phonon, four-phonon and isotope scattering, and wave-like tunnelling between branches, on forces from r²SCAN", "program": "The DFT code, phono3py 4.13 and FourPhonon 1.3, with our own scripts for the force constants", "known_error": "In our tests near 300 K, some in PBEsol, crystals that were too anharmonic for this method or had imaginary modes came out at 0.3 to 4 times the measured value."}, "notes": ["The crystal is taken as perfectly ordered, and any mixing of its elements on one kind of site, as in a solid solution, would usually lower the conductivity, and greatly if their masses differ widely.", "Wavevectors q are in the reciprocal axes of the conventional cell.", "The remaining notes are on the crystal's structure and ground state.", "The gap in r²SCAN is typically 20 to 30% too narrow, by our tests."], "caution": "Some of these results are doubtful; see the notes after them.", "values": {"conductivity_W_per_m_K": null}, "structure": {"cell": {"a": 3.956, "b": 13.513, "c": 5.562}, "sites": [["Sr", "4a", 0, 0.1515, 0], ["Mg", "4a", 0, 0.4153, 0.0444], ["H", "4a", 0, 0.0752, 0.5733], ["H", "4a", 0, 0.3, 0.2464], ["H", "4a", 0, 0.3338, 0.7682], ["H", "4a", 0, 0.4616, 0.3858]], "relaxed_in": "r²SCAN", "starting_structure": "a calculated one from the Materials Project"}, "ground_state": {"method": "r²SCAN", "program": "dft", "energy_above_hull_meV_per_atom": 0, "magnetic_order": "none"}, "notes_on_the_results": {"notes": ["The conductivity isn't settled, since at 600 K the calculated widths of its phonons are on average 16.1% of their frequencies, counting none as over 100%, and we trust this perturbation theory only up to 8%. The fitted force constants give no imaginary phonon.", "The solution itself came to 1.85 W/(m K), as a mean over directions. That and the figures below may be far off, and count as no values. In our tests, crystals that were too anharmonic mostly came out at 0.4 to 0.9 times their measured conductivities, but CuI at 4 times. The force constants were fitted to the forces in 118 randomly displaced supercells, with Born charges found by perturbation theory with r²SCAN.", "By direction, the solution came to 2.68 W/(m K) along a, 1.40 along b and 1.48 along c.", "The heat capacity is 2.60 MJ/(m³ K). In displacements as large as classical thermal motion's, the cubic forces are 28% of the harmonic ones. The strongest bonds set that figure, which says little of a loosely held atom. Over all the modes, most of which carry little heat, the phonons' widths are on average 16.1% of their frequencies. Four-phonon collisions make 24% of the scattering of those that carry the heat.", "Half of the heat is carried by phonons below 60 cm⁻¹, and nine tenths below 435, in a spectrum that reaches 1457. Half is carried by free paths of over 6.8 nm, in modes that hold 0.65% of the heat capacity. Half is carried by phonons that are faster than 3.2 km/s, and half by those that live longer than 2.1 ps. These medians follow whichever modes still carry the heat, so more scattering can raise them.", "By frequency, in steps of 100 cm⁻¹ from zero, the shares of the heat are 62, 14, 13, 1, 2, 1, 2 and 2%, with 3% above 800. By branch, counted from the lowest at each wavevector, the first 6 carry 10, 36, 15, 2, 4 and 4%, and the other 30 together 28%.", "These are the 8 modes with the largest shares of the heat on this mesh of 702 wavevectors, each with its number of equivalent wavevectors, its frequency, speed and lifetime, and their joint share: branch 2 at q = (0, 1/3, 0), ×2, 28 cm⁻¹, 3.4 km/s, 37 ps, 5.9%; branch 2 at q = (1/13, 0, 0), ×2, 29 cm⁻¹, 4.3 km/s, 25 ps, 4.7%; branch 2 at q = (0, 0, 1/9), ×2, 29 cm⁻¹, 4.2 km/s, 22 ps, 4.2%; branch 2 at q = (0, 1/3, 1/9), ×4, 40 cm⁻¹, 3.7 km/s, 14 ps, 4.0%; branch 3 at q = (1/13, 0, 0), ×2, 40 cm⁻¹, 6.0 km/s, 9.4 ps, 3.4%; branch 1 at q = (1/13, 0, 0), ×2, 23 cm⁻¹, 3.3 km/s, 24 ps, 2.7%; branch 2 at q = (1/13, 1/3, 0), ×4, 37 cm⁻¹, 3.6 km/s, 9.0 ps, 2.5%; branch 3 at q = (1/13, 1/3, 0), ×4, 56 cm⁻¹, 5.0 km/s, 4.1 ps, 2.2%. The modes nearest Γ also stand for the longer waves that the mesh misses, so their shares, and those of the lowest frequencies, depend on the mesh. The four-phonon rates are sampled at random, so the lifetime and share of a mode that is scattered mostly that way can be far off.", "It would be 39% higher without four-phonon scattering, 1% higher with one isotope of each element, and the same by relaxation times. Tunnelling between modes gives 33% of it, or 0.61 W/(m K), which is left out of the shares of the heat above. Our own correction for the longest sound waves, which phono3py's mesh samples poorly, gives 10% of the conductivity. In grains of 100 nm, whose walls scatter every phonon, it is 1.61 W/(m K), or 87% as much. That includes 0.61 W/(m K) of tunnelling, which was calculated again with the walls' scattering added to the modes' widths. Of the heat in those grains, tunnelling aside, half is carried below 90 cm⁻¹ and nine tenths below 526, and the lowest three branches carry 53%. With tunnelling, the conductivity within such a grain is 2.38 W/(m K) along a, 1.16 along b and 1.30 along c. Tunnelling isn't calculated again for the mean values without four-phonon scattering and with one isotope of each element, but is held at 0.61 W/(m K).", "By the fitted force constants, the lowest optical mode at Γ is 84 cm⁻¹, moving the atoms mostly along c, with 80% of its kinetic energy on Sr and 16% on Mg; and the lowest mode of the waves that double the cell, at q = (1/2, 1/2, 1/2), is 34 cm⁻¹, with 93% of its kinetic energy on Sr. Under 40 cm⁻¹ the fit can be off by tens of cm⁻¹, and can hide a weak instability. A mode can be low because its atoms are heavy, so these shares needn't show which atom is held most loosely.", "At 600 K its phonons are strongly damped. Heat then also shifts their frequencies, which is left out, and can change the value by a third or more. Hydrogen's zero-point motion is large, and its effect on the force constants is left out. In our test, r²SCAN gave LiH 1.5 times its measured conductivity, and NaH 3 times a pressed pellet's.", "A separate calculation of its harmonic spectrum, by frozen waves, found no imaginary mode at its own wavevectors.", "The remaining notes are on the crystal's structure and ground state.", "Learned potentials relaxed some other structures of this formula and put them higher, and DFT didn't calculate them, so one may still be lower."]}, "run_times": {"this_property": ["Drawing of randomly displaced supercells: 1 s on 4 vCPUs (AMD EPYC).", "r²SCAN single point, 98 runs: from 5 s (36 atoms, 18 k-points) to 18 s (60 atoms, 3×3×3 k-mesh) on 16 vCPUs, summing to 13 min.", "r²SCAN single point, 24 runs: from 8 s (36 atoms, 12 k-points) to 16 s (48 atoms, 2×2×2 k-mesh) on 4 vCPUs (AMD EPYC), summing to 4.6 min.", "r²SCAN DFPT permittivity and Born charges with their ground state (12 atoms, 72 k-points, further k-points of its own for the field's response): 10 s on 16 vCPUs (AMD EPYC).", "phono3py and FourPhonon, phonon Boltzmann transport with three-phonon scattering and randomly sampled four-phonon processes, after a fit of force constants to given forces (12 atoms, 702 three-phonon q-points): 3.1 min on 16 vCPUs (Intel Xeon).", "Together these used 4.7 vCPU-hours."]}}